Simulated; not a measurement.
{"formula": "SrAuScSe3", "space_group": "C2/m", "property": "Bader charges", "method": {"name": "r²SCAN, with Bader's analysis of the density", "program": "our DFT code", "known_error": "In our tests on over 100 crystals, our DFT code's and VASP's mean charges of an element differed by 0.01 e in the median, and by about 0.3 e at most, in perchlorates, where our DFT code's match a calculation with all the electrons."}, "notes": ["Sites are numbered by element in the order of the structure's list, and are given only where an element's atoms differ by 0.05 e or more.", "A Bader charge is not an oxidation state: in a salt it's usually smaller, and in an alloy it also counts how the atoms share the space.", "Our own script averages the atoms' charges, and gives any maximum of the density on a bond between two like atoms of a non-metal or metalloid to those atoms.", "The values leave out spin–orbit coupling."], "caution": "The crystal's structure or ground state is in some doubt; see the notes after the results.", "values": {"mean_charges_e": {"Sr": 1.52, "Au": -0.11, "Sc": 1.81, "Se": -1.07}, "charges_of_unlike_sites_e": {"Se1": -0.66, "Se2": -1.04, "Se3": -1.08, "Se4": -1.29}, "mean_basin_volumes_Å3": {"Sr": 19.0, "Au": 24.8, "Sc": 11.1, "Se": 30.6}}, "structure": {"cell": {"a": 17.964, "b": 3.979, "c": 8.337, "beta": 100.32}, "sites": [["Sr", "4i", 0.1292, 0, 0.5811], ["Au", "4i", 0.4537, 0, 0.7863], ["Sc", "4i", 0.1663, 0, 0.0918], ["Se", "2a", 0, 0, 0], ["Se", "2d", 0, 0.5, 0.5], ["Se", "4i", 0.3116, 0, 0.6741], ["Se", "4i", 0.3232, 0, 0.1256]], "relaxed_in": "r²SCAN", "starting_structure": "a calculated one from the Open Quantum Materials Database"}, "ground_state": {"method": "r²SCAN", "program": "our DFT code", "energy_above_hull_meV_per_atom": 119, "magnetic_order": "none"}, "notes_on_the_results": {"notes": ["The remaining notes are on the crystal's structure and ground state.", "In r²SCAN, a gap as narrow as this crystal's is often half the real one, or less."]}, "run_times": {"this_property": ["Our DFT code, r²SCAN single point with Bader charges (12 atoms, 360 k-points): 27 s on 16 vCPUs (Intel Xeon)."]}}